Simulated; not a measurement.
{"formula": "CdAlSbTe", "space_group": "R3m", "property": "point defect", "of": {"defect": "Sb on Te's site"}, "method": {"name": "HSE06 supercell at one k-point, with the atoms held where r²SCAN+rVV10 left them after a search in PBEsol, and corrected for its size", "program": "VASP 6.6.1, with our DFT code for the band gap and the permittivities, and pydefect 0.10.1 for the correction", "known_error": "This sort of defect wasn't checked systematically, but donors' levels deeper than 0.1 eV were 0.3 eV from measured ones on average, and anion vacancies' 0.5 eV."}, "notes": ["Charges from +1 to −1 were calculated, in a supercell of 48 atoms whose images lie 11.8 Å apart. There, at one mean-value k-point, away from Γ, VASP relaxed eight defect structures with PBEsol, and then, with r²SCAN+rVV10, the best at each charge that the defect held. A relaxation stops, often at its first step in the second functional, once it is predicted to gain under 4 meV more in the first or 8 meV in the second, and that gain is counted. One that runs out of steps may have up to 50 meV left. The size correction (after Kumagai and Oba) uses a static permittivity of 11.0 to 11.6 by axis.", "Only the nearest neighbours are listed, so longer bonds may be left out.", "The remaining notes are on the crystal's structure and ground state.", "The gap in r²SCAN+rVV10 is typically 20 to 30% too narrow, by our tests.", "With spin–orbit coupling a gap in r²SCAN+rVV10 is usually too narrow, so it needn't be nearer the real one than the gap without."], "caution": "Some of these results are doubtful; see the notes after them.", "values": {"host_band_gap_eV": 1.78, "stable_charges": [0, -1], "transition_levels": [{"charges": "0/-1", "above_valence_band_eV": null, "below_conduction_band_eV": null}]}, "structure": {"cell": {"a": 4.44, "c": 22.177}, "sites": [["Cd", "3a", 0, 0, 0], ["Al", "3a", 0, 0, 0.4946], ["Sb", "3a", 0, 0, 0.1249], ["Te", "3a", 0, 0, 0.614]], "relaxed_in": "r²SCAN+rVV10", "starting_structure": "a calculated one from the Materials Project"}, "ground_state": {"method": "r²SCAN+rVV10", "program": "our DFT code", "energy_above_hull_meV_per_atom": 15, "magnetic_order": "none"}, "notes_on_the_results": {"notes": ["VASP then ran HSE06 on two of the defect's structures and on the perfect cell, with the atoms held. Those are the states that were stable in r²SCAN or might become so, and the hybrid hasn't tested any other charge. The valence-band top is the perfect cell's highest level, moved by r²SCAN's step from its k-point to the true top, and the gap of 1.8 eV is HSE06's by our DFT code. These values leave out spin–orbit coupling, which narrows the ground state's gap by 0.23 eV.", "A carrier is widely spread in the hybrid. In so small a cell its exchange with itself and the size correction then make its level too deep, so that isn't settled. In our tests such acceptors came out 0.15 to 0.35 eV deeper than measured.", "As the Fermi level rises through the gap, the defect's charge goes from 0 to −1. (0/−1) isn't settled, and came out 0.29 eV above the valence-band top and 1.48 eV below the conduction-band bottom. No positive state was found to be stable in the gap.", "Counting from the valence-band top, the study from r²SCAN+rVV10's energies, in the same gap, has (0/−1) at 0.18 eV.", "At a charge of −1, it has 1 Al at 2.59 Å and 3 Cd at 2.72 Å, where Te had 1 Al at 2.65 Å and 3 Cd at 2.82 Å. At a charge of 0, with one unpaired electron, it has 1 Al at 2.61 Å and 3 Cd at 2.72 to 2.77 Å, where Te had 1 Al at 2.65 Å and 3 Cd at 2.82 Å.", "At a charge of 0 a carrier has a wide orbital, which in so small a cell gains up to 0.09 eV too much by exchange with itself, so it may be bound that much less."]}, "run_times": {"this_property": ["Our DFT code, r²SCAN single point, 2 runs (4 atoms): 2 s (75 k-points) and 7 s (338 k-points) on 4 vCPUs.", "Our DFT code, r²SCAN single point with band energies, 3 runs (4 atoms): from 3 s (75 k-points, bands at 3 k-points) to 14 s (196 k-points, bands at 4 k-points) on 4 vCPUs (AMD EPYC), summing to 23 s.", "Our DFT code, HSE06 single point with band energies (4 atoms, 75 k-points, bands at 1 k-point): 25 s on 16 vCPUs (AMD EPYC).", "Our DFT code, r²SCAN DFPT Γ-point phonons, permittivity and Born charges with their ground state (4 atoms, 108 k-points, 432-point k-mesh for the density and further k-points of its own for the field's response): 3.5 min on 4 vCPUs (Intel Xeon).", "pydefect, finite-size charge corrections, 8 runs: 2 s each on 4 vCPUs, summing to 16 s.", "Its runs, timed or not, include those on the perfect crystal, and the semilocal search for the defect's structures."]}}